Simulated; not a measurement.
{"material": "amorphous SiO₂/largely crystalline HfO₂ with an oxide layer of 75% Rb and 25% Ti", "family": "dipole layers between amorphous silica and largely crystalline hafnia", "design": {"dopant": "Ti", "codopant": "Rb", "share": 75}, "added_cations_1e14_per_cm2": {"Rb": 5.44, "Ti": 1.81}, "method": "Learned potentials made this structure. NEP89 quenched the two films, and PET-MAD relaxed them, and then, with every mass set to 25 u, melted the middle of the stack at 5000 K, held it at 3200 K for 4.5 ps, cooled it to 1400 K in 9 ps and then to 100 K, and relaxed it. r²SCAN at 500 eV (PAW, Γ point, dipole correction) then relaxed it for up to 12 steps, towards 0.12 eV/Å. Atoms tagged 0 stayed where the potentials put them, and those tagged 2 moved as one body. The undoped stacks' and crystalline oxides' values were calculated beforehand in the DFT code, with the same PAW files. A threshold shift is the vacuum step of a blank, which is the same stack with a layer of HfO₂, less this stack's.", "check_against_measurements": "This method missed its check: for six elements, differences between mean shifts were 0.32 V off, where 0.25 was allowed and predicting no change gives 0.44. That supports a large change's direction, and not its size. The other quantities are unchecked. No measured shift was compared for Rb. Measured with Ti alone, in other stacks: about +0.25 V for 1 nm of its oxide (Maeng et al., Applied Physics Letters 96, 082905, 2010).", "limits": "There is no silicon channel, gate metal or fixed charge, and the layer was put at the interface by hand. The potentials have no explicit long-range electrostatics. PET-MAD's energies favour large dipoles more than r²SCAN's do, so it probably exaggerates differences between layers. The slab's free faces can set its gap. The melt's height is fixed by an assumed volume for each oxide, which the added thickness mostly repeats.", "note": "This is one small glass. Its step scatters from glass to glass by 0.6 to 1.2 V, depending on the layer, so only the mean of many is a prediction. A state's shares are as the DFT code divides it among the atoms, and another division would give other shares.", "zero_of_the_shifts": "The blank only adds HfO₂ to HfO₂, which should shift nothing, yet its vacuum step lies 0.26 ± 0.05 V from that of the stack with no layer, for an unknown cause. So the zero of these shifts is unsure by about that much, and those from the blank were mostly more negative than the measured ones.", "threshold_shift_of_all_cells_V": {"mean": -1.564, "standard_error": 0.106, "cells": 126, "mean_from_the_stack_with_no_layer": -1.302}, "r2SCAN": {"vacuum_step_hafnia_less_silica_eV": -1.211, "slab_gap_eV": 3.833, "highest_filled_state_shares": {"O": 0.93, "Si": 0.05, "Hf": 0.0, "Rb": 0.02, "Ti": 0.0}, "lowest_empty_state_shares": {"O": 0.21, "Si": 0.0, "Hf": 0.03, "Rb": 0.01, "Ti": 0.75}, "threshold_shift_V": -0.684, "largest_force_left_eV_per_angstrom": 0.083, "dopants": {"Rb": {"effective_coordination_number": 6.4, "oxygen_bond_angstrom": 2.972, "share_of_its_oxygens_on_Si": 0.56, "share_of_its_oxygens_on_Hf": 0.41}, "Ti": {"effective_coordination_number": 4.06, "oxygen_bond_angstrom": 1.827, "share_of_its_oxygens_on_Si": 0.14, "share_of_its_oxygens_on_Hf": 0.71}}, "Si_O_Si_bridges": 48, "oxygens_on_one_Si": 2, "O_O_bonds": 0}, "structure_from_the_learned_potentials": {"cell_angstrom": [10.5, 10.5, 29.0], "elements": "O O O O Si Si O Si Si Si Si O O Si O O O O Si O O O Si O O O Si Si O Si Si Si Si O O O O Si O O O Si O Si O O O O Si O O O O O O Si Si O Si O O O O O Si O O O O Si O O Hf O O O O O O O O O O O O O O Hf O Hf O Hf O O Hf O O O O O Hf Hf O Hf O O O O O Hf O Hf Hf Hf O Hf O Hf O Hf O O O O O O Hf Hf Hf O Hf O O O Hf Hf Hf O O O O Hf Hf O O Rb Rb Rb O O Rb Ti O Ti O Rb O Rb O", "tags": "111001101011111101001001001001000101011101111011100000110100111010100101112111121122211222112212121121212222222112221212121211122212112121121112111111111111111", "positions_angstrom": [[1.416, 3.33, 10.557], [0.053, 6.363, 13.279], [1.619, 4.243, 13.006], [1.158, 9.436, 7.171], [10.282, 9.322, 7.977], [6.603, 5.766, 12.625], [3.568, 0.204, 12.656], [3.871, 9.848, 6.485], [0.993, 2.97, 12.099], [7.702, 5.45, 6.436], [3.748, 0.225, 9.376], [3.874, 6.869, 10.504], [2.435, 8.891, 11.422], [9.255, 6.54, 12.228], [4.743, 8.36, 12.462], [9.896, 2.987, 12.353], [6.388, 6.367, 6.237], [0.482, 10.134, 12.028], [8.786, 3.986, 8.829], [4.925, 8.612, 6.315], [10.255, 4.621, 8.998], [4.45, 1.598, 8.806], [5.206, 7.167, 6.998], [8.468, 10.11, 11.492], [5.641, 7.363, 8.563], [8.546, 9.056, 5.397], [3.391, 7.682, 11.811], [4.771, 2.083, 7.293], [7.656, 3.997, 5.702], [1.16, 4.714, 9.74], [1.164, 9.407, 5.559], [3.706, 4.853, 7.893], [9.131, 0.048, 5.8], [4.838, 4.925, 9.092], [3.899, 6.18, 6.958], [8.084, 3.405, 10.131], [9.299, 10.493, 7.43], [8.423, 3.544, 11.745], [6.142, 0.046, 12.68], [7.253, 4.263, 12.697], [9.624, 7.906, 7.516], [9.878, 9.406, 11.109], [2.672, 6.695, 12.917], [7.703, 0.552, 12.574], [4.863, 10.091, 10.394], [0.422, 7.996, 5.151], [2.452, 0.618, 10.244], [5.389, 5.814, 13.606], [5.249, 6.36, 9.81], [3.931, 3.467, 7.061], [6.352, 2.299, 7.161], [4.395, 0.877, 6.25], [0.125, 0.099, 5.093], [2.744, 9.601, 5.3], [8.146, 0.392, 14.111], [2.077, 0.092, 11.79], [9.46, 7.758, 5.881], [9.635, 7.828, 11.365], [7.792, 2.586, 6.507], [8.871, 6.288, 5.66], [1.258, 5.866, 10.899], [7.643, 2.045, 12.058], [6.308, 6.088, 11.003], [8.246, 1.367, 5.518], [4.838, 9.926, 12.014], [8.867, 2.793, 7.718], [1.721, 1.636, 12.529], [2.251, 5.004, 8.592], [7.91, 5.144, 8.042], [1.395, 5.787, 12.516], [3.472, 9.816, 8.073], [10.348, 9.504, 9.564], [2.064, 2.644, 18.531], [3.292, 7.691, 18.24], [1.52, 9.507, 23.904], [8.483, 5.994, 20.263], [1.957, 9.749, 16.364], [8.559, 7.662, 18.262], [3.235, 6.019, 20.262], [6.762, 6.009, 23.907], [3.241, 9.44, 20.202], [3.251, 2.588, 20.207], [1.834, 7.757, 22.087], [9.578, 9.512, 23.854], [9.574, 6.016, 23.861], [7.49, 9.646, 16.439], [0.523, 2.52, 19.937], [5.615, 0.76, 23.475], [4.365, 4.267, 21.894], [8.207, 6.013, 22.385], [6.066, 7.677, 18.161], [4.651, 7.757, 19.764], [4.364, 0.76, 21.889], [7.09, 4.262, 22.091], [7.23, 6.0, 18.683], [7.089, 0.761, 22.091], [0.812, 4.355, 18.192], [4.32, 6.019, 23.852], [0.803, 7.668, 18.167], [0.795, 0.854, 18.113], [5.618, 4.261, 23.478], [4.678, 0.74, 19.776], [7.088, 7.761, 22.093], [4.667, 4.264, 19.767], [1.838, 0.76, 22.087], [9.617, 0.761, 21.901], [9.576, 2.511, 23.856], [6.763, 9.511, 23.907], [1.835, 4.263, 22.081], [2.952, 9.509, 22.371], [4.321, 9.512, 23.844], [9.868, 0.789, 19.747], [2.064, 9.417, 18.468], [0.372, 0.759, 23.482], [9.616, 4.263, 21.902], [5.614, 7.76, 23.479], [8.479, 2.504, 20.16], [0.373, 4.26, 23.482], [8.501, 9.526, 20.174], [0.37, 7.758, 23.485], [0.521, 9.543, 19.848], [1.519, 6.006, 23.905], [6.076, 0.734, 18.254], [1.519, 2.513, 23.898], [5.773, 6.01, 20.091], [2.19, 2.371, 16.402], [7.211, 2.545, 18.439], [2.955, 6.011, 22.374], [8.205, 9.511, 22.383], [4.322, 2.512, 23.843], [9.881, 4.253, 19.754], [6.763, 2.511, 23.902], [5.763, 9.46, 19.972], [3.305, 4.372, 18.245], [8.207, 2.511, 22.381], [9.899, 7.78, 19.757], [2.954, 2.512, 22.369], [5.76, 2.535, 19.939], [8.548, 4.33, 18.227], [9.617, 7.758, 21.901], [0.499, 6.019, 20.1], [1.958, 6.024, 18.707], [7.238, 9.456, 18.485], [4.364, 7.759, 21.891], [10.046, 1.096, 15.659], [10.025, 8.23, 15.543], [9.419, 3.95, 15.262], [4.975, 2.926, 11.302], [3.288, 0.749, 18.346], [9.147, 5.161, 11.45], [3.735, 4.558, 15.284], [8.239, 0.735, 15.938], [7.32, 2.236, 16.33], [1.182, 0.883, 16.313], [7.873, 6.784, 13.08], [5.724, 8.0, 15.098], [8.618, 0.78, 18.152], [4.668, 0.868, 15.787], [6.056, 4.334, 18.166]]}, "structure_after_r2SCAN": {"cell_angstrom": [10.5, 10.5, 29.0], "elements": "O O O O Si Si O Si Si Si Si O O Si O O O O Si O O O Si O O O Si Si O Si Si Si Si O O O O Si O O O Si O Si O O O O Si O O O O O O Si Si O Si O O O O O Si O O O O Si O O Hf O O O O O O O O O O O O O O Hf O Hf O Hf O O Hf O O O O O Hf Hf O Hf O O O O O Hf O Hf Hf Hf O Hf O Hf O Hf O O O O O O Hf Hf Hf O Hf O O O Hf Hf Hf O O O O Hf Hf O O Rb Rb Rb O O Rb Ti O Ti O Rb O Rb O", "tags": "111001101011111101001001001001000101011101111011100000110100111010100101112111121122211222112212121121212222222112221212121211122212112121121112111111111111111", "positions_angstrom": [[1.403, 3.303, 10.502], [0.108, 6.322, 13.264], [1.662, 4.218, 12.936], [1.158, 9.436, 7.171], [10.282, 9.322, 7.977], [6.644, 5.796, 12.572], [3.662, 0.256, 12.645], [3.871, 9.848, 6.485], [1.012, 2.941, 12.043], [7.702, 5.45, 6.436], [3.791, 0.209, 9.381], [3.92, 6.886, 10.552], [2.478, 8.881, 11.549], [9.298, 6.536, 12.232], [4.81, 8.385, 12.507], [9.923, 2.957, 12.332], [6.388, 6.367, 6.237], [0.524, 10.148, 12.008], [8.786, 3.986, 8.829], [4.925, 8.612, 6.315], [10.248, 4.636, 8.98], [4.45, 1.598, 8.806], [5.206, 7.167, 6.998], [8.516, 10.135, 11.317], [5.641, 7.363, 8.563], [8.546, 9.056, 5.397], [3.469, 7.683, 11.882], [4.771, 2.083, 7.293], [7.656, 3.997, 5.702], [1.152, 4.704, 9.715], [1.164, 9.407, 5.559], [3.706, 4.853, 7.893], [9.131, 0.048, 5.8], [4.829, 4.934, 9.098], [3.899, 6.18, 6.958], [8.1, 3.418, 10.139], [9.299, 10.493, 7.43], [8.442, 3.552, 11.755], [6.277, 0.004, 12.7], [7.238, 4.274, 12.657], [9.624, 7.906, 7.516], [9.943, 9.4, 11.082], [2.706, 6.658, 12.93], [7.827, 0.536, 12.469], [4.921, 10.098, 10.407], [0.422, 7.996, 5.151], [2.49, 0.57, 10.249], [5.408, 5.906, 13.515], [5.264, 6.367, 9.808], [3.931, 3.467, 7.061], [6.352, 2.299, 7.161], [4.395, 0.877, 6.25], [0.125, 0.099, 5.093], [2.744, 9.601, 5.3], [8.51, 0.359, 13.909], [2.137, 0.087, 11.808], [9.46, 7.758, 5.881], [9.701, 7.834, 11.397], [7.792, 2.586, 6.507], [8.871, 6.288, 5.66], [1.287, 5.858, 10.865], [7.654, 2.051, 12.054], [6.375, 6.103, 10.946], [8.246, 1.367, 5.518], [4.927, 9.942, 12.038], [8.867, 2.793, 7.718], [1.773, 1.638, 12.505], [2.251, 5.004, 8.592], [7.91, 5.144, 8.042], [1.434, 5.77, 12.468], [3.472, 9.816, 8.073], [10.434, 9.469, 9.551], [3.079, 2.43, 18.183], [4.333, 7.516, 17.911], [2.598, 9.326, 23.59], [9.55, 5.818, 19.951], [3.014, 9.547, 16.044], [9.592, 7.49, 17.968], [4.298, 5.835, 19.936], [7.84, 5.828, 23.592], [4.292, 9.269, 19.87], [4.289, 2.398, 19.879], [2.912, 7.575, 21.773], [10.656, 9.331, 23.54], [10.652, 5.835, 23.547], [8.446, 9.423, 16.168], [1.57, 2.325, 19.575], [6.693, 0.578, 23.161], [5.443, 4.085, 21.58], [9.285, 5.831, 22.07], [7.092, 7.494, 17.883], [5.698, 7.579, 19.45], [5.442, 0.578, 21.575], [8.168, 4.08, 21.777], [8.255, 5.822, 18.397], [8.167, 0.579, 21.776], [1.83, 4.198, 17.846], [5.398, 5.838, 23.538], [1.84, 7.482, 17.864], [1.773, 0.618, 17.749], [6.697, 4.079, 23.164], [5.697, 0.572, 19.454], [8.167, 7.58, 21.779], [5.7, 4.073, 19.447], [2.916, 0.578, 21.773], [10.695, 0.579, 21.586], [10.654, 2.329, 23.541], [7.841, 9.33, 23.592], [2.913, 4.082, 21.767], [4.03, 9.327, 22.056], [5.4, 9.33, 23.53], [10.907, 0.585, 19.432], [3.098, 9.242, 18.151], [1.45, 0.577, 23.168], [10.694, 4.082, 21.588], [6.692, 7.579, 23.165], [9.55, 2.324, 19.864], [1.451, 4.078, 23.168], [9.562, 9.332, 19.881], [1.448, 7.576, 23.171], [1.578, 9.359, 19.543], [2.597, 5.824, 23.591], [7.076, 0.567, 17.942], [2.597, 2.331, 23.584], [6.822, 5.827, 19.804], [3.044, 2.174, 16.047], [8.251, 2.358, 18.185], [4.033, 5.829, 22.059], [9.283, 9.33, 22.069], [5.4, 2.33, 23.529], [10.934, 4.076, 19.44], [7.841, 2.329, 23.588], [6.804, 9.291, 19.676], [4.322, 4.155, 17.919], [9.285, 2.329, 22.067], [10.944, 7.595, 19.449], [4.032, 2.331, 22.054], [6.8, 2.35, 19.665], [9.582, 4.152, 17.945], [10.695, 7.576, 21.586], [1.564, 5.832, 19.802], [3.0, 5.84, 18.407], [8.265, 9.284, 18.208], [5.442, 7.578, 21.577], [10.953, 0.56, 15.265], [10.946, 8.067, 15.411], [10.438, 3.79, 15.301], [5.03, 2.94, 11.25], [4.29, 0.596, 18.015], [9.193, 5.147, 11.467], [3.779, 4.626, 14.997], [9.13, 0.516, 15.632], [8.41, 2.114, 16.124], [2.131, 0.612, 15.942], [7.906, 6.794, 13.04], [6.045, 8.042, 15.163], [9.615, 0.561, 17.887], [5.74, 1.278, 15.424], [7.094, 4.145, 17.893]]}, "run_times": ["melt and quench of 2 cells with the learned potential PET-MAD, 64 runs (159 atoms): 2,963 to 5,869 s each on 4 vCPUs (AMD EPYC, Intel Xeon).", "r²SCAN relaxation, 126 runs (159 atoms): 98 to 1,283 s each on 16 vCPUs (AMD EPYC, Intel Xeon).", "HSE06 single point, 4 runs (159 atoms): 597 to 708 s each on 16 vCPUs (AMD EPYC)."]}